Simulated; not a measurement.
{"formula": "LiTlTcBr6", "space_group": "P-31c", "property": "magnetic ordering temperature, exchange couplings and magnons", "method": {"name": "r²SCAN+rVV10 fit to collinear orders' energies, with a classical Monte Carlo", "program": "The DFT code and UppASD 6.0.2", "known_error": "On insulators in our tests, it came within a quarter of the measured ordering temperature for 8 of 17, and was mostly too high."}, "notes": ["These values belong to the calculated collinear order, which may well not be the real one, and another order would have others.", "The couplings are from the energies of collinear orders, with the relaxed crystal held. 9 runs were made, in cells of up to 36 atoms. The k-meshes have 8 to 32 points.", "The Curie–Weiss temperature is much rougher than an ordering temperature, and can have the wrong sign where couplings compete.", "With the same couplings, quantum spins S would have mean-field and Curie–Weiss temperatures (S + 1)/S times as large as these classical ones.", "The values leave out spin–orbit coupling.", "The remaining notes are on the crystal's structure and ground state.", "Without a U, the gap in r²SCAN+rVV10 of a compound with moments on an open d shell can be several times too narrow.", "r²SCAN+rVV10 can choose the wrong magnetic order, or give one to a crystal that really has none."], "caution": "Some of these results are doubtful; see the notes after them.", "structure": {"cell": {"a": 6.786, "c": 13.854}, "sites": [["Li", "2c", "1/3", "2/3", 0.25], ["Tl", "2b", 0, 0, 0], ["Tc", "2d", "2/3", "1/3", 0.25], ["Br", "12i", 0.0189, 0.3791, 0.644]], "relaxed_in": "r²SCAN+rVV10", "starting_structure": "a calculated one from the Alexandria database"}, "values": {"neel_temperature_K": null}, "ground_state": {"method": "r²SCAN+rVV10", "program": "dft", "energy_above_hull_meV_per_atom": 60, "magnetic_order": "antiferromagnetic"}, "notes_on_the_results": {"notes": ["The fit is too poor for any of the figures below to be given as a value. Such a misfit comes from couplings of more than two spins, from orbitals that are filled differently in different orders, or from longer couplings than could be fitted.", "They are fitted to E = −Σ J e·e over pairs of unit vectors, so a positive J favours parallel spins. There are 2 couplings, out to 8.0 Å, which take in those of longer bonds. The fit misses the energies by 0.98 meV per spin, where those energies span 8.2 meV per spin. The spins are Tc 3.0 μB, by the orders' net moments.", "The chief couplings in meV, each with the first atom's number of such neighbours and how their spins lie: Tc–Tc −1.28 (6 at 6.79 Å, 67% opposed), −0.80 (6 at 7.96 Å, 33% opposed).", "All of one atom's couplings add up to: Tc +0.96 meV. In such a sum each counts as positive where it favours this order. In the model, parallel spins lie 6.7 meV per spin above this order, with the structure held.", "Cooled in UppASD, the model ends in a spiral or canted state, 1.7 meV per spin below this order. That gain is 77.8% of the cooled state's energy. In that state the Tc–Tc pairs at 6.79 Å that are parallel in this order have a mean cosine of −0.90, and the Tc–Tc pairs at 6.79 Å that are opposed in this order have a mean cosine of −0.20. The gain is under twice what the fit misses its own energies by, so it doesn't show which state is really lower.", "In a classical Monte Carlo (UppASD) the cooled state orders at 5.2 K, against 17 K in mean field. That state isn't the collinear order that was calculated. In one direction the order has next to no stiffness, so the Monte Carlo's figure depends much on the shape of the sample that was simulated, and isn't given as a value. The Curie–Weiss temperature is −48 K for these classical spins."]}, "run_times": {"this_property": ["r²SCAN+rVV10 single point, 7 runs (36 atoms, spin-polarised): from 16 s (16 k-points) to 33 s (8 k-points) on 16 vCPUs (Intel Xeon), summing to 2.7 min.", "r²SCAN+rVV10 single point, 2 runs (18 atoms, 32 k-points, spin-polarised): 29 to 37 s each on 4 vCPUs (Intel Xeon).", "UppASD, classical Heisenberg Monte Carlo temperature scan with the model's ground state (4 spins and 24 couplings per cell, supercells of some thousands of spins): 41 s on 16 vCPUs (AMD EPYC).", "Together these used 59 vCPU-minutes."]}}